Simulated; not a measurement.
{"formula": "MgSiAsP", "space_group": "I2_12_12_1", "property": "point defect", "of": {"defect": "Si vacancy"}, "method": {"name": "HSE06 supercell at one k-point, with the atoms held where r²SCAN left them after a search in PBEsol, and corrected for its size", "program": "VASP 6.6.1, with our DFT code for the band gap and the permittivities, and pydefect 0.10.1 for the correction"}, "notes": ["Charges from +2 to −4 were calculated, in a supercell of 48 atoms whose images lie 10.6 Å apart. There, at one mean-value k-point, away from Γ, VASP relaxed 45 defect structures with PBEsol, and then, with r²SCAN, the best at each charge that the defect held. A relaxation stops, often at its first step in the second functional, once it is predicted to gain under 4 meV more in the first or 8 meV in the second, and that gain is counted. One that runs out of steps may have up to 50 meV left. The size correction (after Kumagai and Oba) uses a static permittivity of 10.3 to 10.7 by axis.", "The remaining notes are on the crystal's structure and ground state.", "The gap in r²SCAN is typically 20 to 30% too narrow, by our tests."], "caution": "Some of these results are doubtful; see the notes after them.", "structure": {"cell": {"a": 5.78, "b": 5.853, "c": 10.44}, "sites": [["Mg", "4c", 0, 0.25, 0.1172], ["Si", "4c", 0, 0.25, 0.621], ["As", "4a", 0.2838, 0, 0.25], ["P", "4b", 0.25, 0.5452, 0]], "relaxed_in": "r²SCAN", "starting_structure": "a calculated one, made by putting other elements into a structure from the Materials Project or the Crystallography Open Database and relaxing it with the learned potential PET-OMat"}, "values": {"host_band_gap_eV": 1.89, "stable_charges": [2, 1, 0, -2], "further_charges_may_be_stable": true, "transition_levels": [{"charges": "+2/+1", "above_valence_band_eV": 0.7, "below_conduction_band_eV": 1.19}, {"charges": "+1/0", "above_valence_band_eV": 0.72, "below_conduction_band_eV": 1.17}, {"charges": "0/-2", "above_valence_band_eV": 1.81, "below_conduction_band_eV": 0.08}]}, "ground_state": {"method": "r²SCAN", "program": "our DFT code", "energy_above_hull_meV_per_atom": 5, "magnetic_order": "none"}, "notes_on_the_results": {"notes": ["VASP then ran HSE06 on eight of the defect's structures and on the perfect cell, with the atoms held. Those are the states that were stable in r²SCAN or might become so, and the hybrid hasn't tested any other charge. The valence-band top is the perfect cell's highest level, moved by r²SCAN's step from its k-point to the true top, and the gap of 1.9 eV is HSE06's by our DFT code.", "A hybrid can put a charge's structures and spins in another order than r²SCAN does, and tends to favour bonds between anions. So any other one that r²SCAN had relaxed was to be repeated too, if by r²SCAN's differences of energy it would come within 0.2 eV of being stable in HSE06, or within 0.8 eV where it has more such bonds than r²SCAN's choice. That added three runs, at a charge of −1 and −2. For the charge of −2, a state with one more such bond lies 0.05 eV below the first one that HSE06 ran, and takes its place. r²SCAN had put it about as low as its own choice.", "As the Fermi level rises through the gap, the defect's charge goes from +2 to +1, then 0, then −2. (+2/+1) lies 0.70 eV above the valence-band top and 1.19 eV below the conduction-band bottom. (+1/0) lies 0.72 eV above the valence-band top and 1.17 eV below the conduction-band bottom. (0/−2) lies 1.81 eV above the valence-band top and 0.08 eV below the conduction-band bottom. It takes more than one electron at once (negative U), and there the charge −1 lies 0.17 eV higher.", "At a charge of −2, one P atom nearby moves 1.8 Å towards the site, and then has 1 P at 2.23 Å, 1 As at 2.33 Å and 1 Mg at 2.64 Å. At a charge of 0, one As atom nearby moves 2.3 Å, into the empty site, and then has 2 P at 2.34 to 2.37 Å and 1 As at 2.49 Å. At a charge of +1, with one unpaired electron and 47% of the atoms' spin on one Si, one As atom nearby moves 2.1 Å, into the empty site, and then has 2 P at 2.35 Å and 1 As at 2.48 Å. At a charge of +2, one As atom nearby moves 2.1 Å, into the empty site, and then has 2 P at 2.36 Å and 1 As at 2.46 Å.", "At a charge of −2 or above, the vacancy's holes can bond the anions around it in many ways. So further starting structures brought those anions together, or moved one towards the empty site. The most promising new structures, if any, were also relaxed in r²SCAN, and count where it finds them clearly lower. A still lower one isn't ruled out. That near the conduction-band bottom, and at so high a charge, (0/−2) may not lie in the gap at all, given the error of the correction for the cell's size.", "At a charge of 0, +1 and +2 it has in effect become As on Si's site beside a vacancy of As. No barrier to that change was calculated, so a plain vacancy may persist, with other levels. Only the nearest neighbours are listed, so longer bonds may be left out.", "The closed shell at a charge of −4 didn't come out stable, but may be, since in r²SCAN the size correction and the valence-band top's move to HSE06's come to over two thirds of its level's height.", "The charge +1 is stable by only 0.01 eV, which is within this method's error, so it may not be stable at all."], "on_the_method": {"known_error": "This sort of defect wasn't checked systematically, but donors' levels deeper than 0.1 eV were 0.3 eV from measured ones on average, and anion vacancies' 0.5 eV."}}, "run_times": {"this_property": ["Our DFT code, r²SCAN single point (8 atoms, 72 k-points): 10 s on 4 vCPUs (AMD EPYC).", "Our DFT code, HSE06 single point with band energies (8 atoms, 4×4×4 k-mesh, bands at 3 k-points): 42 s on 16 vCPUs (AMD EPYC).", "Our DFT code, r²SCAN single point with band energies (8 atoms, 5×5×5 k-mesh, bands at 4 k-points): 11 s on 4 vCPUs (AMD EPYC).", "Our DFT code, r²SCAN DFPT Γ-point phonons, permittivity and Born charges with their ground state (8 atoms, 96 k-points, further k-points of its own for the field's response): 31 s on 16 vCPUs (AMD EPYC).", "pydefect, finite-size charge corrections, 56 runs: 1 to 3 s each on 4 vCPUs, summing to 2.1 min.", "Its runs, timed or not, include those on the perfect crystal, and the semilocal search for the defect's structures."]}}